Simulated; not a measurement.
{"material": "amorphous In₅₂Si₂₇W₁₆Ga₅ oxide", "family": "amorphous oxide semiconductors", "design": {"base": "In", "second": "W", "second_percent": 16, "third": "Si", "third_percent": 27, "fourth": "Ga", "fourth_percent": 5}, "nominal_atomic_percent": {"Ga": 1.74, "In": 18.09, "O": 65.22, "Si": 9.39, "W": 5.57}, "method": "One cell of this glass, which learned potentials quenched from the melt and DFT then relaxed. One cell's values scatter about the glass's. Springs kept the hot anions from pairing. So fast a quench leaves more disorder than a real glass has, and the composition may really crystallise or unmix. VASP then calculated the cells in r²SCAN+rVV10 at one k-point, without spin. A cell counts as relaxed if no force is over 0.15 eV/Å. A learned potential proposes how the ions follow a strain or a field, and directions in which it slides are pinned. That can leave one cell's modulus a fifth too high. The moduli are Voigt's averages, an upper bound. Neighbours are counted within 1.32 times the cation's usual distance to its three nearest anions, and their means are over the cations. The mean bond length averages each kind of bond's median. The formation energy is from the elements' crystals and molecules, whose runs had their own cutoff and k-meshes, with no correction. The electrons' responses are plain r²SCAN's. The spectrum is of independent electrons on a finer mesh, with the empty bands raised by HSE06's shift. Tauc's line is fitted where α is 30,000 to 200,000 per cm, and no gap is given where it ends well below the cells' lowest transitions. The index is at 633 nm, from ε∞ in a finite field, with that spectrum's dispersion.", "check_against_measurements": {"summary": "Against measurements on dense films and bulk glasses of oxides and oxynitrides, this method's mean error, and its root-mean-square error in a change, were: density 1% low and 5% (45 cases); Young's modulus 18% low and 21% (29 cases); index 1% high and 3% (34 cases); dielectric constant κ 3% low and 37% (76 cases); Tauc gap 13% low and 23% (31 cases, and 1 with no value). Over amorphous materials of all sorts, they were 1% high and 2% for 50 bond lengths, and 1% high and 13% for 53 coordination numbers. No formation energy or thermal conductivity was compared.", "properties": {"density": {"bar": "met", "least_change_taken_as_resolved": "12%"}, "Young's modulus": {"bar": "missed, with an error in a change of 21% (23% among films), against a bar of 11% and 64% for predicting no change", "least_change_taken_as_resolved": "26%"}, "refractive index": {"bar": "missed, with an error in a change of 4.1% among films, against a bar of 3.5% and 19% for predicting no change", "least_change_taken_as_resolved": "7%"}, "dielectric constant κ": {"bar": "missed, with an error in a change of 37% (45% among films), against a bar of 15% and 90% for predicting no change", "least_change_taken_as_resolved": "57%"}, "mean bond length": {"bar": "missed, with an error in a change of 2.7% among films, against a bar of 2% and 22% for predicting no change", "least_change_taken_as_resolved": "4%"}, "mean coordination number": {"bar": "missed, with an error in a change of 13% (15% among films), against a bar of 10% and 69% for predicting no change", "least_change_taken_as_resolved": "17%"}}}, "atoms_in_the_cell": {"Ga": 1, "In": 19, "O": 66, "Si": 9, "W": 6}, "density_g_per_cm3": 5.539, "youngs_modulus_gpa": 69.328, "mean_coordination": 4.971, "mean_bond_length_angstrom": 1.972, "formation_energy_ev_per_atom": -2.211, "static_dielectric_constant": 10.151, "refractive_index": 1.872, "tauc_gap_ev": 3.853, "bulk_modulus_gpa": 56.547, "shear_modulus_gpa": 26.754, "electronic_dielectric_constant": 3.38, "hse06_gap_between_levels_at_gamma_ev": 3.476, "failures": [], "structure_from_the_learned_potential": {"cubic_cell_side_angstrom": 11.237, "positions_angstrom": {"Ga": [[8.4, 6.395, 9.287]], "In": [[7.54, 0.936, 8.288], [3.87, 8.342, 3.548], [9.664, 2.253, 6.192], [3.379, 7.569, 9.989], [7.422, 4.661, 6.784], [6.562, 5.572, 3.032], [7.071, 8.865, 2.75], [9.309, 6.581, 4.771], [9.619, 6.942, 1.039], [1.561, 2.475, 6.72], [8.239, 9.618, 10.076], [9.575, 10.904, 2.259], [9.627, 9.792, 5.54], [1.341, 7.044, 5.218], [0.101, 8.07, 8.421], [7.073, 0.701, 4.698], [2.374, 2.413, 1.811], [2.639, 0.893, 9.286], [6.995, 0.758, 0.778]], "O": [[11.142, 8.508, 1.171], [2.924, 5.65, 5.787], [10.876, 10.637, 3.878], [10.113, 3.633, 2.89], [3.151, 8.304, 5.503], [7.557, 5.421, 4.83], [2.686, 2.158, 11.035], [6.105, 1.099, 2.71], [8.741, 1.529, 1.931], [7.54, 3.831, 2.261], [9.529, 5.261, 6.533], [2.757, 5.582, 9.732], [0.631, 6.549, 7.142], [8.34, 7.55, 10.694], [2.24, 9.64, 3.187], [8.151, 2.842, 7.439], [10.785, 8.087, 4.961], [4.716, 4.658, 3.699], [3.089, 1.045, 7.262], [5.146, 0.892, 5.312], [0.125, 2.874, 5.066], [3.064, 2.954, 5.334], [8.549, 0.33, 6.226], [11.178, 1.208, 7.292], [1.531, 4.003, 2.994], [5.6, 1.154, 7.875], [11.218, 5.509, 4.37], [10.205, 6.152, 8.902], [2.838, 4.347, 0.911], [5.135, 10.015, 3.335], [4.441, 10.149, 6.893], [3.624, 7.819, 8.026], [4.909, 3.85, 10.073], [0.798, 11.106, 9.413], [9.028, 4.982, 0.427], [2.61, 6.918, 0.728], [8.359, 2.392, 4.406], [3.328, 0.914, 2.979], [2.252, 10.19, 0.452], [10.333, 9.13, 9.969], [3.932, 10.692, 9.751], [2.382, 6.729, 3.318], [7.987, 9.978, 1.148], [1.458, 8.424, 9.921], [5.68, 7.994, 6.347], [4.484, 8.673, 0.097], [0.841, 1.236, 2.495], [7.114, 2.63, 11.143], [5.352, 4.324, 6.588], [8.216, 8.222, 5.783], [10.809, 11.061, 0.57], [8.457, 7.148, 2.746], [9.383, 0.178, 8.973], [7.005, 0.003, 10.14], [0.208, 5.877, 1.434], [6.158, 5.44, 0.87], [2.575, 3.045, 8.693], [0.238, 3.906, 7.643], [5.623, 7.434, 3.029], [1.734, 0.446, 5.244], [4.713, 11.168, 1.011], [8.191, 10.291, 3.836], [7.408, 6.613, 7.736], [7.479, 9.184, 8.142], [7.446, 4.844, 9.561], [10.863, 9.825, 7.347]], "Si": [[8.681, 2.866, 2.871], [4.198, 8.578, 6.765], [10.827, 11.208, 8.295], [4.593, 0.526, 6.808], [4.751, 0.2, 2.66], [0.121, 3.978, 3.87], [7.163, 8.086, 7.023], [3.889, 10.156, 11.236], [10.801, 5.329, 7.539]], "W": [[0.503, 9.66, 11.166], [1.409, 11.168, 3.645], [3.208, 3.907, 10.16], [4.073, 4.402, 5.348], [1.912, 5.774, 1.819], [7.367, 4.379, 0.095]]}}, "structure_relaxed_by_dft": {"cubic_cell_side_angstrom": 11.182, "positions_angstrom": {"Ga": [[8.357, 6.344, 9.25]], "In": [[7.46, 0.969, 8.309], [3.834, 8.303, 3.412], [9.582, 2.269, 6.155], [3.438, 7.646, 9.928], [7.373, 4.624, 6.775], [6.537, 5.505, 2.981], [7.037, 8.811, 2.785], [9.238, 6.524, 4.76], [9.529, 6.956, 1.005], [1.552, 2.482, 6.744], [8.184, 9.58, 10.008], [9.557, 10.777, 2.24], [9.503, 9.747, 5.546], [1.325, 7.039, 5.156], [0.196, 8.063, 8.347], [7.023, 0.726, 4.669], [2.29, 2.372, 1.745], [2.703, 0.838, 9.264], [6.989, 0.764, 0.78]], "O": [[11.005, 8.558, 1.24], [2.945, 5.67, 5.693], [10.806, 10.557, 3.9], [10.055, 3.625, 2.872], [3.099, 8.3, 5.384], [7.519, 5.35, 4.802], [2.692, 2.114, 10.932], [6.06, 1.161, 2.693], [8.722, 1.458, 1.994], [7.501, 3.765, 2.181], [9.548, 5.093, 6.504], [3.599, 5.568, 9.726], [0.652, 6.506, 7.091], [8.222, 7.54, 10.621], [2.196, 9.59, 3.134], [8.095, 2.818, 7.451], [10.669, 8.042, 5.024], [4.709, 4.557, 3.65], [3.016, 1.0, 7.242], [5.104, 1.022, 5.289], [0.123, 2.907, 5.074], [2.994, 2.94, 5.31], [8.465, 0.347, 6.221], [11.087, 1.245, 7.278], [1.513, 3.984, 2.934], [5.501, 1.154, 7.894], [11.165, 5.521, 4.303], [10.169, 6.129, 8.864], [2.801, 4.303, 0.824], [5.097, 10.004, 3.304], [4.462, 10.125, 6.729], [3.274, 7.988, 7.944], [5.2, 3.395, 10.396], [0.807, 11.043, 9.362], [8.894, 5.041, 0.299], [2.51, 6.819, 0.571], [8.287, 2.429, 4.404], [3.264, 0.936, 2.983], [2.188, 10.22, 0.501], [10.274, 9.055, 9.904], [3.877, 10.448, 9.72], [2.335, 6.721, 3.204], [7.939, 9.905, 1.146], [1.443, 8.373, 9.95], [5.528, 7.848, 6.468], [4.386, 8.628, 0.337], [0.765, 1.231, 2.489], [7.523, 2.522, 10.998], [5.316, 4.27, 6.563], [8.018, 8.211, 5.644], [10.689, 11.071, 0.492], [8.407, 7.096, 2.738], [9.313, 0.184, 8.965], [6.877, 11.148, 10.099], [0.134, 5.829, 1.354], [6.079, 5.339, 0.867], [2.915, 3.132, 8.642], [0.389, 3.916, 7.763], [5.608, 7.375, 3.074], [1.717, 0.417, 5.248], [4.645, 0.023, 1.0], [8.127, 10.27, 3.822], [7.466, 6.594, 7.636], [7.418, 9.165, 8.061], [7.293, 4.828, 9.426], [10.788, 9.801, 7.314]], "Si": [[8.64, 2.836, 2.852], [4.072, 8.572, 6.692], [10.756, 11.174, 8.27], [4.546, 0.563, 6.755], [4.708, 0.259, 2.656], [0.12, 3.975, 3.843], [7.069, 8.047, 6.967], [3.822, 10.113, 0.092], [10.793, 5.281, 7.543]], "W": [[0.458, 9.648, 11.107], [1.383, 11.114, 3.639], [3.534, 3.842, 10.171], [4.052, 4.361, 5.303], [1.846, 5.731, 1.738], [7.283, 4.29, 0.013]]}}, "run_times": ["melt and quench on the learned potential PET-MAD-S 1.6 (with VASP's single points, to correct its pressure), 6 runs (100 to 101 atoms): 2,489 to 4,967 s each on 16 vCPUs (AMD EPYC, Intel Xeon).", "r²SCAN+rVV10 relaxation in VASP, 6 runs (100 to 101 atoms): 2,853 to 6,741 s each on 16 vCPUs (AMD EPYC, Intel Xeon).", "r²SCAN response to a field in VASP, 4 runs (100 to 101 atoms): 1,956 to 3,942 s each on 16 vCPUs (AMD EPYC, Intel Xeon).", "r²SCAN+rVV10 force constants in VASP, 4 runs (100 to 101 atoms): 1,254 to 3,537 s each on 16 vCPUs (AMD EPYC, Intel Xeon).", "r²SCAN+rVV10 elastic constants in VASP, 6 runs (100 to 101 atoms): 2,045 to 3,767 s each on 16 vCPUs (AMD EPYC, Intel Xeon).", "HSE06 levels in VASP, 4 runs (100 to 101 atoms): 247 to 347 s each on 16 vCPUs (AMD EPYC, Intel Xeon).", "r²SCAN optical spectrum in VASP, 4 runs (100 to 101 atoms): 1,043 to 2,329 s each on 16 vCPUs (AMD EPYC, Intel Xeon)."]}